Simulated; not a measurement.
{"material": "amorphous Ga₂₆S₇₄", "nominal_atomic_percent": {"Ga": 26.0, "S": 74.0}, "how_its_cells_were_made": "A learned potential (a NEP) cooled 6 melts of about 100 atoms (starting temperature 1200 K) at 0.7 K/ps, under 0.3 GPa, and another, PET-MAD, annealed them. VASP, in r²SCAN+rVV10 without spin, then relaxed each glass's atoms and volume at 0 K. The melts were cooled under a load, which was chosen to bring six trial glasses near their measured densities. So fast a quench leaves more disorder than a real glass has, and the composition may really crystallise or unmix.", "cells": 6, "density": {"method": "The volume that VASP's r²SCAN+rVV10 gave after the learned potential's quench.", "known_error": "It was about 4% under the measured density in 32 chalcogenide glasses and films.", "g_per_cm3": 2.8}, "thermal_conductivity": {"method": "Calculated by the harmonic theory of Allen and Feldman, in r²SCAN+rVV10 without spin, by our plane-wave PAW DFT code. That relaxed each cell's atoms again at its volume, to 0.003 eV/Å, and found its force constants by perturbation theory, at 420 eV and Γ. They were interpolated to 4×4×4 wavevectors. The long-ranged forces of the Born charges are left out in every cell, where the filled and empty levels at that k-point, which may be a defect's, lie within 0.5 eV, and the levels there are smeared by 0.05 eV. A mode's diffusivity sums its couplings to the others by the heat flux, and we gave that sum's delta function a Gaussian's standard deviation of 0.6 to 0.64 meV, which is four spacings of the lower half of the modes. The modes have Bose–Einstein statistics, and the structure is frozen at every temperature. Anharmonicity, the long free paths of sound waves, any electrons' heat and a film's interfaces are left out.", "known_error": "It usually reads low, and it failed its check on changes. For about 35 chalcogenide glasses and films at room temperature, it gave a median of about 0.75 of the measured value, and 0.6 to 1.15 for eight in ten. Most bulk selenides read about 0.7, as did Ge₂Sb₂Te₅, the best-measured film, while one laboratory's films and two Te-rich glasses mostly read high. It followed the changes among bulk Ge–Ga–Se glasses, but among like tellurides it did worse than assuming none. Other temperatures are unchecked, and many such glasses soften or crystallise below 600 K.", "numerical_tests": "In tests on about ten chalcogenide cells, another k-point moved the value at 300 K by up to 4%, and the recommended 500 eV by about 1% at most. Leaving out the Born charges' forces lowered it by 2 to 6%. VASP's force constants, with our own sum, gave 7% more in one cell. Twice the atoms moved GeSe₂'s by −1 ± 3%.", "at_300_k_w_per_m_k": 0.199, "its_standard_error_over_the_cells": 0.004, "by_cell_at_300_k_w_per_m_k": {"1": 0.205, "2": 0.192, "3": 0.203, "4": 0.184, "5": 0.198, "6": 0.21}, "thermal_diffusivity_at_300_k_mm2_per_s": 0.135, "by_temperature_w_per_m_k": {"100 K": 0.165, "150 K": 0.183, "200 K": 0.191, "250 K": 0.196, "300 K": 0.199, "400 K": 0.202, "500 K": 0.203, "600 K": 0.204}}, "minimum_thermal_conductivity": {"method": "Cahill and Pohl's formula, for comparison, with the speeds of sound from Voigt's averages of VASP's r²SCAN+rVV10 elastic constants. For those a learned potential proposed how the ions follow a strain.", "known_error": "It reads high. For about 35 chalcogenides, the value at 300 K was a median 1.3 times the measured one, and 1.1 to 2.1 for eight in ten. Such cells' Young's moduli average about 14% under the measured ones, so the speeds are probably a little low.", "longitudinal_and_transverse_speeds_km_per_s": [3.06, 1.74], "at_300_k_w_per_m_k": 0.42, "at_high_temperature_w_per_m_k": 0.43}, "thermodynamics": {"method": "Our harmonic sums over the same r²SCAN+rVV10 modes of our DFT code, at constant volume.", "known_error": "They weren't checked against measurements. They leave out anharmonicity, expansion, the glass transition and the configurational entropy.", "heat_capacity_j_per_g_k": {"100 K": 0.307, "150 K": 0.404, "200 K": 0.465, "250 K": 0.503, "300 K": 0.527, "400 K": 0.555, "500 K": 0.569, "600 K": 0.577}, "vibrational_entropy_at_300_k_j_per_k_and_mole_of_atoms": 31.0, "zero_point_energy_mev_per_atom": 41.8}, "vibrations": {"method": "Our sums over the same harmonic r²SCAN+rVV10 modes and Allen–Feldman diffusivities of our DFT code, with the cells pooled. A participation ratio is 1 where all atoms share a mode's energy equally.", "known_error": "They weren't checked against measurements. In four cells of various glasses, VASP's wavenumbers agreed within about 5 cm⁻¹ (root mean square). So small a cell describes the lowest band poorly, and overstates a localised mode's participation ratio.", "columns": ["per cent of the modes", "their mean diffusivity in mm²/s", "per cent of the conductivity at 300 K", "their mean participation ratio at Γ"], "by_wavenumber_per_cm": {"0 to 50": [7.0, 0.457, 26.9, 0.41], "50 to 100": [17.4, 0.246, 35.4, 0.45], "100 to 150": [17.1, 0.159, 22.1, 0.4], "150 to 200": [9.9, 0.077, 6.1, 0.26], "200 to 250": [5.2, 0.026, 1.0, 0.11], "250 to 300": [8.1, 0.027, 1.6, 0.1], "300 to 350": [13.0, 0.044, 3.9, 0.16], "350 to 400": [10.1, 0.036, 2.3, 0.13], "400 to 450": [4.8, 0.014, 0.4, 0.06], "450 to 500": [4.9, 0.006, 0.2, 0.04], "500 to 550": [2.1, 0.006, 0.1, 0.03], "550 to 600": [0.3, 0.001, 0.0, 0.02], "600 to 650": [0.1, 0.0, 0.0, 0.02], "650 to 700": [0.1, 0.0, 0.0, 0.02]}}, "run_times": ["r²SCAN+rVV10 relaxation, perturbation theory and Allen–Feldman sums in our DFT code, 6 runs (100 atoms): 543 to 712 s each on 16 vCPUs (AMD EPYC)."]}